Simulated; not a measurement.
{"formula": "Ca8Rh2Pt", "space_group": "Cm", "property": "plasma frequency and Fermi velocity", "method": {"name": "r²SCAN", "program": "The DFT code and BoltzTraP2 26.3.1", "known_error": "In our tests on 28 metals, its plasma frequencies missed the measured ones by 13% in the median and were mostly too high, most of all in the magnets Fe and FeSn, at 1.7 and 2.6 times the measured."}, "notes": ["BoltzTraP2 interpolated the bands from 534 irreducible k-points. The sums over the Fermi surface are at 300 K, without spin–orbit coupling. The plasma frequency is Drude's, unscreened. All electrons are taken to have one mean free path λ, which isn't calculated. Correlations that make electrons heavier are left out."], "structure": {"cell": {"a": 8.582, "b": 12.827, "c": 6.234, "beta": 109.56}, "sites": [["Ca", "2a", 0, 0, 0], ["Ca", "2a", 0.2838, 0, 0.603], ["Ca", "4b", 0.1307, 0.2901, 0.7841], ["Ca", "4b", 0.3469, 0.3665, 0.3778], ["Ca", "4b", 0.4317, 0.1362, 0.1803], ["Rh", "4b", 0.1497, 0.1857, 0.3121], ["Pt", "2a", 0.6334, 0, 0.9901]], "relaxed_in": "r²SCAN", "starting_structure": "a calculated one from the Alexandria database"}, "values": {"plasma_frequency_eV": 2.56, "rms_fermi_velocity_1e5_m_per_s": 3.39, "resistivity_times_mean_free_path_1e-16_ohm_m2": 26.8, "lowest_plasma_frequency_eV": 2.29, "highest_plasma_frequency_eV": 2.98, "resistivity_times_mean_free_path_along_best_axis_1e-16_ohm_m2": 20.7, "resistivity_times_mean_free_path_along_worst_axis_1e-16_ohm_m2": 31.9}, "ground_state": {"method": "r²SCAN", "program": "dft", "energy_above_hull_meV_per_atom": 74, "magnetic_order": "none"}, "notes_on_the_results": {"notes": ["The plasma frequency is 2.98 eV at 9° from c, 2.33 along b and 2.29 at 9° from the normal to the bc plane, with a root mean square of 2.56. On their own k-mesh, these sums have 0.64 states per eV and atom at the Fermi level.", "The resistivity times λ is 20.7 × 10⁻¹⁶ Ω m² at 8° from the normal to the ab plane, 30.8 along b and 31.9 at 8° from a, with a harmonic mean of 26.8."]}, "run_times": {"this_property": ["r²SCAN single point with band energies, 5 runs (11 atoms, 150 k-points): from 13 s (bands at 76 k-points) to 45 s (bands at 534 k-points) on 16 vCPUs, summing to 2.7 min.", "BoltzTraP2, band interpolation and Boltzmann transport, 3 runs (11 atoms, 6 bands): from 2 s (193 irreducible k-points) to 3 s (534 irreducible k-points) on 4 vCPUs (AMD EPYC), summing to 8 s.", "Together these used 44 vCPU-minutes."]}}